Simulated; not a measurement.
{"formula": "Sc5Bi", "space_group": "Cmmm", "property": "relaxed structure and formation energy", "method": {"name": "r²SCAN", "program": "dft", "known_error": "On alloys and other crystals with few anions or none in our tests, it missed measured formation enthalpies by 0.05 eV per atom and volumes by 1.5% on average. Its competing phases and elements may have used any of our builds. Put on one zero, their energies agreed within 0.13 meV per atom in nine of ten, but about one magnetic run in fifty ended in another state."}, "notes": ["A learned potential took the relaxation's first steps, and DFT finished it. No distortion of lower symmetry was looked for, except any that an order of spins or orbitals brings, so the crystal may be unstable against one.", "The hull is built from a list of measured and predicted phases of these elements, in the same method. Most of those were relaxed by a learned potential and then loosely by DFT, which in a few left the potential's cell as it was.", "In our tests the cohesive energies of 22 transition metals missed by 0.4 eV per atom on average, and a compound carries its elements' errors in proportion.", "Without spin–orbit coupling, which lowers free atoms of Tl, Pb, Bi and Po, the cohesive energy is too high.", "The states at the Fermi level are averaged over about 0.1 eV.", "A label such as Sc1 counts that element's sites, in the structure's order.", "The formation energy is relative to hcp Sc (ferromagnetic in r²SCAN, unlike the real metal; the moments lower that metal by about 40 meV per Sc atom) and rhombohedral Bi.", "Our list of phases has no other structure of this formula, so none was compared.", "r²SCAN can give a metal moments that are too large, or that the real one lacks, and can choose the wrong order."], "values": {"formation_energy_eV_per_atom": -0.254, "energy_above_hull_meV_per_atom": 76, "cohesive_energy_eV_per_atom": 3.99, "band_gap_eV": 0.0, "states_at_fermi_level_per_eV_per_atom": 0.89, "unenhanced_sommerfeld_coefficient_mJ_per_K2_per_mol_of_atoms": 2.09, "density_g_per_cm3": 4.93, "volume_Å3_per_atom": 24.35, "magnetic_order": "ferromagnetic", "kind_of_order_is_decided_in_this_method": true, "net_moment_μB_per_formula_unit": 3.5, "formation_energy_with_spin_orbit_eV_per_atom": -0.234, "band_gap_with_spin_orbit_eV": 0.0, "states_at_fermi_level_with_spin_orbit_per_eV_per_atom": 0.88, "dimensions_of_bonding": 3, "is_polar": false, "nearest_neighbours_Å": {"Sc–Bi": 3.16, "Sc–Sc": 3.16}, "neighbours": {"Sc1": "4 Bi at 3.16 Å and 8 Sc (4 at 3.31 and 4 at 3.35 Å) [cuboctahedron]", "Sc2": "10 Sc (4 at 3.16, 4 at 3.26 and 2 at 3.35 Å) and 2 Bi at 3.33 Å [cuboctahedron]", "Sc3": "10 Sc at 3.16 to 3.31 Å and 2 Bi at 3.33 Å [cuboctahedron]", "Bi": "12 Sc (4 at 3.16 and 8 at 3.33 Å) [cuboctahedron]"}, "lowest_mixture_of_other_formulas": [{"formula": "Sc2Bi", "space_group": "P4/nmm", "share_of_atoms": 0.5, "formation_energy_eV_per_atom": -0.66, "structure_is_by_analogy": true}, {"formula": "Sc", "share_of_atoms": 0.5}], "energy_above_that_mixture_meV_per_atom": 76}, "structure": {"cell": {"a": 4.495, "b": 14.646, "c": 4.439}, "sites": [["Sc", "2a", 0, 0, 0], ["Sc", "4i", 0, 0.3306, 0], ["Sc", "4j", 0, 0.1673, 0.5], ["Bi", "2c", 0.5, 0, 0.5]], "relaxed_in": "r²SCAN", "before_relaxation": {"source": "a calculated one from the Alexandria database", "space_group": "Cmmm", "cell": {"a": 4.526, "b": 14.132, "c": 4.545}, "sites": [["Sc", "2a", 0, 0, 0], ["Sc", "4i", 0, 0.3257, 0], ["Sc", "4j", 0, 0.1652, 0.5], ["Bi", "2c", 0.5, 0, 0.5]]}}, "notes_on_the_results": {"notes": ["The values with spin–orbit coupling rest on a further run, with no atom moved and the spins started along c. All the others leave it out. In our tests on four compounds of Pb, formation energies lay 0.12 eV per atom below measured enthalpies on average without the coupling, and 0.03 below with it. The coupling's change in the states at the Fermi level is only rough, above all near a band's edge, since its tetrahedra aren't corrected for the bands' curvature.", "The relaxed crystal is itself among the listed phases, one from Alexandria."]}, "run_times": {"relaxation_and_ground_state": ["The learned potential PET-MAD, first guess at the structure, which DFT may not use (6 atoms): 13 s on 4 vCPUs (AMD EPYC).", "r²SCAN single point, 19 runs: from 8 s (6 atoms, 224 k-points, light settings) to 44 s (12 atoms, 108 k-points, spin-polarised, light settings) on 4 vCPUs (AMD EPYC), summing to 7.3 min.", "r²SCAN single point, 14 runs (spin-polarised): from 7 s (12 atoms, 128 k-points, light settings) to 23 s (12 atoms, 144 k-points, light settings) on 16 vCPUs (AMD EPYC), summing to 3.5 min.", "r²SCAN relaxation, 2 runs (spin-polarised, 5 steps): 17 s (6 atoms, 280 k-points) and 19 s (12 atoms, 140 k-points) on 16 vCPUs (AMD EPYC).", "r²SCAN single point with band energies (6 atoms, 648 k-points, bands at 261 k-points, spin-polarised): 19 s on 16 vCPUs (AMD EPYC).", "r²SCAN single point with density of states (6 atoms, 189 k-points, 1,512-point k-mesh for the density of states, spin-polarised): 14 s on 16 vCPUs (AMD EPYC).", "r²SCAN+SOC single point with density of states (6 atoms, 189 k-points, 1,512-point k-mesh for the density of states): 23 s on 16 vCPUs (AMD EPYC).", "Together these used 1.8 vCPU-hours."]}}